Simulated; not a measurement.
{"formula": "CaZnOS", "space_group": "Pnma", "property": "lattice thermal conductivity", "of": {"temperature_K": 300}, "method": {"name": "the phonons' Boltzmann equation with three-phonon, four-phonon and isotope scattering, and wave-like tunnelling between branches, on forces from r²SCAN", "program": "The DFT code, phono3py 4.13 and FourPhonon 1.3, with our own scripts for the force constants", "known_error": "In our test of r²SCAN near 300 K on 44 crystals that are bonded in three dimensions, it lay typically 13% above single crystals' measured values and 50% above polycrystals', and one in ten was off by a factor of 2."}, "notes": ["The crystal is taken as perfectly ordered, and any mixing of its elements on one kind of site, as in a solid solution, would usually lower the conductivity, and greatly if their masses differ widely.", "The conductivity is a mean over directions, for the perfect lattice as it is at 0 K, whether or not that survives to this temperature.", "The force constants were fitted to the forces in 86 randomly displaced supercells, with Born charges found by perturbation theory with r²SCAN.", "The strongest bonds set the cubic forces' share, which says little of a loosely held atom.", "The carriers' medians are weighted by the heat that each mode carries, and that of the free path needn't be the product of the other two. These medians follow whichever modes still carry the heat, so more scattering can raise them.", "Branches are counted from the lowest at each wavevector.", "The phonons' mesh has 351 wavevectors, and a listed mode's share of the heat is that of all its equivalent wavevectors together. The modes nearest Γ also stand for the longer waves that the mesh misses, so their shares, and those of the lowest frequencies, depend on the mesh.", "Tunnelling between branches is in the conductivity, and is left out of the shares of the heat and of the medians.", "Wavevectors q are in the reciprocal axes of the conventional cell.", "The remaining notes are on the crystal's structure and ground state.", "The gap in r²SCAN is typically 20 to 30% too narrow, by our tests."], "caution": "Some of these results are doubtful; see the notes after them.", "structure": {"cell": {"a": 5.711, "b": 3.749, "c": 13.141}, "sites": [["Ca", "4c", 0.2479, 0.25, 0.0919], ["Zn", "4c", 0.1608, 0.25, 0.8143], ["O", "4c", 0.3143, 0.25, 0.6849], ["S", "4c", 0.2429, 0.25, 0.4171]], "relaxed_in": "r²SCAN", "starting_structure": "a calculated one from the Open Quantum Materials Database"}, "values": {"conductivity_W_per_m_K": 7.4, "conductivity_by_axis_W_per_m_K": {"a": 7.4, "b": 8.8, "c": 6.1}, "isotopically_pure_conductivity_W_per_m_K": 7.6, "conductivity_in_100_nm_grains_W_per_m_K": 4.1, "conductivity_by_axis_within_one_100_nm_grain_W_per_m_K": {"a": 3.9, "b": 5.5, "c": 2.9}, "frequency_below_which_heat_is_carried_in_100_nm_grains_cm-1": {"50%": 78, "90%": 197}, "percent_of_heat_by_the_lowest_three_branches_in_100_nm_grains": 49, "lattice_thermal_diffusivity_mm2_per_s": 3.6, "isochoric_heat_capacity_MJ_per_m3_K": 2.04, "heat_carriers": {"median_free_path_nm": 59, "median_speed_km_per_s": 2.7, "median_lifetime_ps": 20, "percent_of_heat_capacity_that_carries_half_the_heat": 0.6}, "frequency_below_which_heat_is_carried_cm-1": {"50%": 52, "90%": 154}, "percent_of_heat_by_frequency_cm-1": {"0 to 25": 17, "25 to 50": 30, "50 to 75": 23, "75 to 100": 12, "100 to 125": 5, "125 to 150": 3, "150 to 175": 3, "175 to 200": 2, "200 to 225": 1, "over 225": 4}, "percent_of_heat_by_branch": {"1": 37, "2": 18, "3": 12, "4": 4, "5": 8, "6": 1, "7 to 48": 19}, "modes_that_carry_the_most_heat": [{"branch": 1, "at": "q = (0, 1/13, 0)", "equivalent_wavevectors": 2, "frequency_cm-1": 19, "speed_km_per_s": 2.8, "lifetime_ps": 380, "percent_of_heat": 6.0}, {"branch": 1, "at": "q = (0, 0, 1/3)", "equivalent_wavevectors": 2, "frequency_cm-1": 26, "speed_km_per_s": 3.0, "lifetime_ps": 210, "percent_of_heat": 5.2}, {"branch": 1, "at": "q = (1/9, 0, 0)", "equivalent_wavevectors": 2, "frequency_cm-1": 18, "speed_km_per_s": 2.7, "lifetime_ps": 380, "percent_of_heat": 5.0}, {"branch": 2, "at": "q = (1/9, 0, 0)", "equivalent_wavevectors": 2, "frequency_cm-1": 20, "speed_km_per_s": 3.0, "lifetime_ps": 310, "percent_of_heat": 4.9}, {"branch": 1, "at": "q = (0, 1/13, 1/3)", "equivalent_wavevectors": 4, "frequency_cm-1": 32, "speed_km_per_s": 2.8, "lifetime_ps": 120, "percent_of_heat": 3.6}, {"branch": 5, "at": "q = (1/9, 0, 1/3)", "equivalent_wavevectors": 4, "frequency_cm-1": 61, "speed_km_per_s": 5.2, "lifetime_ps": 26, "percent_of_heat": 2.9}, {"branch": 3, "at": "q = (1/9, 1/13, 0)", "equivalent_wavevectors": 4, "frequency_cm-1": 52, "speed_km_per_s": 5.2, "lifetime_ps": 32, "percent_of_heat": 2.9}, {"branch": 2, "at": "q = (0, 1/13, 1/3)", "equivalent_wavevectors": 4, "frequency_cm-1": 33, "speed_km_per_s": 2.9, "lifetime_ps": 84, "percent_of_heat": 2.8}], "heat_capacity_weighted_anharmonic_linewidth_percent_of_frequency": 1.6, "cubic_forces_at_classical_thermal_displacements_percent_of_harmonic": 21, "four_phonon_percent_of_heat_carrying_phonons_scattering": 6, "tunnelling_percent_of_conductivity": 3}, "ground_state": {"method": "r²SCAN", "program": "dft", "energy_above_hull_meV_per_atom": 24, "magnetic_order": "none"}, "notes_on_the_results": {"notes": ["The conductivity would be 7% higher without four-phonon scattering, and 1% lower in the relaxation-time approximation.", "Our own correction for the longest sound waves, which phono3py's mesh samples poorly, gives 17% of the conductivity.", "The grains' walls are taken to scatter every phonon. The conductivity in grains includes 0.22 W/(m K) of tunnelling, which was calculated again with the walls' scattering added to the modes' widths. The values by axis within one grain include tunnelling.", "By the fitted force constants, the lowest optical mode at Γ is 62 cm⁻¹, moving the atoms mostly along a, with 65% of its kinetic energy on Zn, 13% on Ca and 12% on O; and the lowest mode of the waves that double the cell, at q = (0, 0, 1/2), is 39 cm⁻¹, moving the atoms mostly along a, with 46% of its kinetic energy on Zn, 24% on Ca, 19% on S and 10% on O. Under 40 cm⁻¹ the fit can be off by tens of cm⁻¹, and can hide a weak instability. A mode can be low because its atoms are heavy, so these shares needn't show which atom is held most loosely.", "A separate calculation of its harmonic spectrum, by frozen waves, found no imaginary mode at its own wavevectors.", "The remaining notes are on the crystal's structure and ground state.", "Another structure of this formula, one from the Materials Project in space group P6_3mc, lies 19 meV per atom below the crystal."]}, "run_times": {"this_property": ["Drawing of randomly displaced supercells: 2 s on 4 vCPUs (AMD EPYC).", "r²SCAN single point, 44 runs: from 6 s (64 atoms, 4 k-points) to 23 s (80 atoms, 4 k-points) on 16 vCPUs (Intel Xeon), summing to 9.1 min.", "r²SCAN single point, 46 runs: from 15 s (48 atoms, 4 k-points) to 34 s (80 atoms, 2 k-points) on 4 vCPUs (Intel Xeon), summing to 17 min.", "r²SCAN DFPT permittivity and Born charges with their ground state (16 atoms, 32 k-points, further k-points of its own for the field's response): 33 s on 16 vCPUs (Intel Xeon).", "phono3py and FourPhonon, phonon Boltzmann transport with three-phonon scattering and randomly sampled four-phonon processes, after a fit of force constants to given forces (16 atoms, 351 three-phonon q-points): 5.6 min on 16 vCPUs (Intel Xeon).", "Together these used 5.2 vCPU-hours."]}}